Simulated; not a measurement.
{"formula": "ErAcO3", "space_group": "Pnma", "property": "effective masses", "method": {"name": "r²SCAN without spin–orbit coupling or phonons, as the bare bands' conductivity masses, averaged over each edge's carriers at 300 K", "program": "Our DFT code and BoltzTraP2 26.3.1"}, "notes": ["A carrier's mass is the harmonic mean over directions.", "The distance to the next band is the least at one k-point, among the states within 0.1 eV of the edge.", "Spin–orbit coupling on its heavy atoms can change the masses markedly.", "Real 4f levels, which are left out, can lie within the gap, and then take the place of a band edge.", "Coordinates of k are in the reciprocal axes of the conventional cell.", "The remaining notes are on the crystal's structure and ground state.", "Er is calculated as trivalent, with its 4f electrons held in the core, so their moment and levels are left out. Its PAW file is pslibrary's, regenerated with an added f projector that was set by agreement with VASP.", "The gap in r²SCAN is usually too narrow, but the 4f levels that are left out, above all Pr's and Tb's, can really lie inside a wide gap, and make the real one narrower still.", "The ground state's values with spin–orbit coupling are our DFT code's without it, plus the changes that VASP finds in r²SCAN, since our DFT code can't add it with our PAW files that hold 4f electrons in the core."], "caution": "Some of these results are doubtful; see the notes after them.", "values": {"electron_mass_mₑ": 0.36, "electron_masses_by_direction_mₑ": {"along b": 0.35, "along a": 0.36, "along c": 0.38}, "electron_density_of_states_mass_mₑ": 0.36, "effective_density_of_conduction_states_at_300_K_per_cm3": 5.3e+18, "conduction_bottom_at": "Γ", "distance_to_the_next_conduction_band_eV": 0.28, "hole_mass_mₑ": 3.3, "hole_masses_by_direction_mₑ": {"along c": 2.2, "along a": 3.9, "along b": 4.8}, "hole_density_of_states_mass_mₑ": 6.9, "effective_density_of_valence_states_at_300_K_per_cm3": 4.6e+20, "valence_top_at": "near k = (0.12, 0.04, 0.32)", "distance_to_the_next_valence_band_eV": 0.0}, "structure": {"cell": {"a": 6.121, "b": 8.536, "c": 5.976}, "sites": [["Er", "4a", 0, 0, 0], ["Ac", "4c", 0.0456, 0.25, 0.4875], ["O", "4c", 0.4579, 0.25, 0.6077], ["O", "8d", 0.2015, 0.5578, 0.7007]], "relaxed_in": "r²SCAN", "starting_structure": "a calculated one from the Open Quantum Materials Database"}, "ground_state": {"method": "r²SCAN", "program": "our DFT code", "energy_above_hull_meV_per_atom": 0, "magnetic_order_without_4f_moments": "none"}, "notes_on_the_results": {"on_the_method": {"known_error": "We have no test on bands as narrow as its holes', whose masses depend strongly on the functional, and whose real carriers often hop as small polarons."}}, "run_times": {"this_property": ["Our DFT code, r²SCAN single point with band energies, 5 runs (20 atoms, 36 k-points): from 19 s (bands at 45 k-points) to 90 s (bands at 320 k-points) on 16 vCPUs (Intel Xeon), summing to 5.2 min.", "Our DFT code, r²SCAN single point with band energies, 2 runs (20 atoms, 36 k-points): 27 s (bands at 1 k-point) and 43 s (bands at 29 k-points) on 4 vCPUs (Intel Xeon).", "BoltzTraP2, band interpolation and Boltzmann transport (20 atoms, 12 bands, 558 irreducible k-points): 21 s on 4 vCPUs (Intel Xeon).", "Together these used 88 vCPU-minutes."]}}